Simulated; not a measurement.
{"formula": "BaAlCl5", "space_group": "C2/c", "property": "band gap", "method": {"name": "HSE06, without phonons or spin–orbit coupling, but for the values that name the coupling", "program": "dft"}, "values": {"band_gap_eV": 6.06, "gap_type": "direct", "valence_top_at": "Γ", "conduction_bottom_at": "Γ", "least_direct_gap_eV": 6.06, "band_gap_with_spin_orbit_eV": 6.04}, "structure": {"cell": {"a": 10.605, "b": 9.38, "c": 11.152, "beta": 118.19}, "sites": [["Ba", "4c", 0.25, 0.25, 0], ["Al", "4e", 0, 0.1918, 0.25], ["Cl", "4e", 0, 0.6624, 0.25], ["Cl", "8f", 0.1386, 0.3246, 0.2074], ["Cl", "8f", 0.1262, 0.0652, 0.4279]], "relaxed_in": "r²SCAN+rVV10", "starting_structure": "a calculated one from the Alexandria database"}, "ground_state": {"method": "r²SCAN+rVV10", "program": "dft", "energy_above_hull_meV_per_atom": 119, "band_gap_eV": 5.29, "magnetic_order": "none"}, "notes_on_the_results": {"notes": ["The gap with spin–orbit coupling is HSE06's, less the 0.02 eV that the coupling takes from the gap in r²SCAN on this structure."], "on_the_method": {"known_error": "In our tests on 19 halides to which it gave over 6 eV, HSE06 was 2 eV narrower than the measured gap on average."}}, "run_times": {"this_property": ["HSE06 single point with band energies (14 atoms, 12 k-points, bands at 4 k-points): 21 s on 16 vCPUs (Intel Xeon).", "r²SCAN single point (14 atoms, 30 k-points): 7 s on 4 vCPUs (AMD EPYC).", "r²SCAN single point (14 atoms, 98 k-points): 9 s on 16 vCPUs (Intel Xeon).", "r²SCAN single point with band energies, 2 runs (14 atoms, 30 k-points): 7 s (bands at 51 k-points) and 14 s (bands at 27 k-points) on 16 vCPUs (Intel Xeon).", "r²SCAN+SOC single point with band energies (14 atoms, 30 k-points, with a search for the band edges over many further k-points): 33 s on 16 vCPUs (Intel Xeon).", "Together these used 23 vCPU-minutes.", "Of these, the runs added for a study of the band edges with spin–orbit coupling (methods run: r²SCAN, r²SCAN+SOC) used 17 vCPU-minutes.", "A calculation may also rest on runs that weren't added for it."]}}